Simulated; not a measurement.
{"formula": "Li4Ca(BO3)2", "space_group": "Pnnm", "property": "point defect", "of": {"defect": "Ca on Li's site", "site": ["Li", "4g", 0.169, 0.4523, 0]}, "method": {"name": "r²SCAN supercell at one k-point, searched from several starting structures in PBEsol, corrected for its size, and set against HSE06's band edges", "program": "VASP 6.6.1, with our DFT code for the band edges and the permittivity, and pydefect 0.10.1 for the correction"}, "notes": ["Charges from +1 to −1 were calculated, in a supercell of 104 atoms whose images lie 10.6 Å apart. There, at one mean-value k-point, away from Γ, VASP relaxed twelve defect structures with PBEsol, and then, with r²SCAN, the best at each charge that the defect held. A relaxation stops, often at its first step in the second functional, once it is predicted to gain under 4 meV more in the first or 8 meV in the second, and that gain is counted. One that runs out of steps may have up to 50 meV left. The size correction (after Kumagai and Oba) uses a static permittivity of 5.6 to 11.6 by axis. Of two sites it is on the one that is lowest at a charge of +1, by 0.50 eV in PBEsol. Its other charges were started only there, and on another site its levels may differ.", "The remaining notes are on the crystal's structure and ground state.", "The gap in r²SCAN is typically 20 to 30% too narrow, by our tests."], "caution": "Some of these results are doubtful; see the notes after them.", "values": {"host_band_gap_eV": 6.68, "stable_charges": [1, 0, -1], "transition_levels": [{"charges": "+1/0", "above_valence_band_eV": 5.64, "below_conduction_band_eV": 1.04}, {"charges": "0/-1", "above_valence_band_eV": 5.78, "below_conduction_band_eV": 0.91}], "formation_energy_with_fermi_level_at_valence_band_top_eV": {"+1": -3.0, "0": 2.64, "-1": 8.42}, "formation_energy_with_fermi_level_in_mid_gap_eV": 0.35, "growth_for_these_energies": {"favours_the_defect": "most", "chemical_potentials_from_elements_at_0_K_eV": {"Ca": -1.51, "Li": -0.65}, "in_equilibrium_with": ["solid LiCaBO₃ from the Materials Project", "solid CaB₆ from the Materials Project", "solid CaO from the Materials Project"]}, "opposite_growth": {"chemical_potentials_from_elements_at_0_K_eV": {"Ca": -5.96, "Li": -2.8}, "in_equilibrium_with": ["O₂ gas at 1000 K and 1 bar", "solid Li₃BO₃ from the Materials Project", "solid LiBO₂ from the Materials Project"], "adds_to_formation_energy_eV": 2.29}, "unpaired_electrons": {"+1": 0, "0": 1, "-1": 0}, "capture_of_a_carrier": {"charge_before": 0, "captures": "hole", "zero_phonon_line_eV": 5.64, "relaxation_energy_eV": 1.72, "mean_phonon_energy_meV": 95, "huang_rhys_factor": 18.2, "classical_barrier_to_nonradiative_capture_eV": 2.23, "emission_peak_if_radiative_eV": 3.92, "emission_width_at_300_K_eV": 0.98}}, "structure": {"cell": {"a": 8.055, "b": 9.211, "c": 3.464}, "sites": [["Li", "4g", 0.169, 0.4523, 0], ["Li", "4g", 0.4854, 0.8019, 0], ["Ca", "2a", 0, 0, 0], ["B", "4g", 0.2274, 0.7098, 0], ["O", "4g", 0.0711, 0.6499, 0], ["O", "4g", 0.2526, 0.8584, 0], ["O", "4g", 0.3647, 0.6188, 0]], "relaxed_in": "r²SCAN", "starting_structure": "a calculated one from the Materials Project"}, "ground_state": {"method": "r²SCAN", "program": "our DFT code", "energy_above_hull_meV_per_atom": 0, "magnetic_order": "none"}, "notes_on_the_results": {"notes": ["Aligned by the mean electrostatic potential, HSE06's valence-band top lies 0.86 eV below r²SCAN's, and its conduction-band bottom 0.32 eV above r²SCAN's, whose gap is 5.50 eV with the supercell's settings. Unless it is said below, a deep level stays put while those edges move, so its depth changes by that edge's shift.", "At a charge of +1, it has 5 O at 2.20 to 2.29 Å and 1 B at 2.63 Å, where Li had 5 O at 1.98 to 2.20 Å and 1 B at 2.42 Å. At a charge of 0, with one unpaired electron, it has 5 O at 2.21 to 2.31 Å and 1 B at 2.68 Å, where Li had 5 O at 1.98 to 2.20 Å and 1 B at 2.42 Å. At a charge of −1, it has 5 O at 2.21 to 2.34 Å and 2 B at 2.66 Å, where Li had 5 O at 1.98 to 2.20 Å and 1 B at 2.42 Å (of which 1 B is now 2.70 Å away).", "At a charge of 0 the defect can capture a hole from the valence-band top, which frees 5.64 eV. The atoms then move, by 2.2 amu^½ Å in mass-weighted distance, and give 1.72 eV to phonons, so the emission peaks at 3.92 eV. Of that relaxation, 0.47 eV is the correction for the cell's size, mostly for the ions' polarisation beyond it. The motion and its forces are only those within the cell. By the forces that set off that motion, the phonons' mean energy is 95 meV, and so the Huang–Rhys factor is 18. That makes the band 0.95 eV wide at half its height in the cold, and 0.98 eV at 300 K. The two states' parabolas cross 2.2 eV up, which is the classical barrier to capture without light. Any error in HSE06's gap passes into these energies. Stiff modes rule the phonons' mean energy, so the Huang–Rhys factor is a lower bound. The hole is taken from its band's edge, though by this method it first traps itself in this crystal, by 1.09 eV, which would lower the zero-phonon line by as much. In our tests in GaN, this method's emission peaks were 0.15 to 0.9 eV too low.", "O₂ is taken as no richer than at 1000 K and 1 bar, and all else is at 0 K. With the Fermi level less than 3.00 eV above the valence-band top its energy is below zero, so it would form until it had pushed the Fermi level back.", "The charge 0 is stable by only 0.07 eV, which is within this method's error, so it may not be stable at all. Only the nearest neighbours are listed, so longer bonds may be left out. HSE06 often makes so wide a gap too narrow, by a few tenths of an eV or, in the widest, by over 2 eV, so levels may lie further from one edge or both than is given, and one just inside the true gap may be missed. The edges' error also passes into the formation energies of charged states, and of those with a shallow or localised carrier."], "on_the_method": {"known_error": "This sort of defect wasn't checked systematically, but donors' levels deeper than 0.1 eV were 0.4 eV from measured ones on average, and anion vacancies' 0.6 eV; formation energies were 0.5 eV off for Schottky and Frenkel pairs, nearly all in halides, and a like calculation of neutral oxygen vacancies was 0.8 eV off."}}, "run_times": {"this_property": ["Our DFT code, r²SCAN single point (26 atoms, 40 k-points): 9 s on 4 vCPUs (Intel Xeon).", "Our DFT code, HSE06 single point with band energies (26 atoms, 24 k-points, bands at 1 k-point): 60 s on 16 vCPUs (Intel Xeon).", "Our DFT code, r²SCAN single point with band energies (26 atoms, 108 k-points, bands at 4 k-points): 11 s on 4 vCPUs (Intel Xeon).", "Our DFT code, r²SCAN DFPT Γ-point phonons, permittivity and Born charges with their ground state (26 atoms, 40 k-points, further k-points of its own for the field's response): 39 s on 16 vCPUs (AMD EPYC).", "pydefect, finite-size charge corrections, 13 runs: 2 to 3 s each on 4 vCPUs, summing to 27 s.", "Its runs, timed or not, include those on the perfect crystal, and any on an element, but not those behind its hull of competing phases."]}}